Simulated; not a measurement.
{"formula": "MgZnGeO4", "space_group": "P4_122", "property": "large polarons", "method": {"name": "r²SCAN, by Fröhlich's model and Feynman's solution of it, from the band masses, the Born charges and the vibrations at Γ", "program": "dft", "known_error": "In our tests on six simple semiconductors and halides, the electrons' coupling lay within 20% of the value that follows from measurements in five (listed by Devreese, arXiv:cond-mat/0004497) and was half of it in CuCl (whose measured phonon we took from memory), and holes, edges of d or f bands and compounds of Pb, Bi or Po weren't tested."}, "notes": ["Masses are in electron masses, at the polar phonons' energy from each band edge, and α is the Fröhlich coupling. The model leaves out short-range forces, which can trap a carrier whatever its α.", "The remaining notes are on the crystal's structure and ground state.", "The gap in r²SCAN is typically 20 to 30% too narrow, by our tests."], "structure": {"cell": {"a": 5.895, "c": 8.255}, "sites": [["Mg", "4a", 0, 0.2494, 0], ["Zn", "4c", 0.249, 0.249, 0.375], ["Ge", "4b", 0.5, 0.246, 0], ["O", "8d", 0.0327, 0.2676, 0.7504], ["O", "8d", 0.2679, 0.4812, 0.9809]], "relaxed_in": "r²SCAN", "starting_structure": "a calculated one from the Open Quantum Materials Database"}, "values": {"electron_frohlich_coupling": 1.3, "electron_polaron_binding_meV": 105, "electron_polaron_mass_m_e": 0.41, "hole_frohlich_coupling": 3.27, "hole_polaron_binding_meV": 272, "hole_polaron_mass_m_e": 4.7, "mean_longitudinal_polar_phonon_meV": 80}, "ground_state": {"method": "r²SCAN", "program": "dft", "energy_above_hull_meV_per_atom": 0, "magnetic_order": "none"}, "notes_on_the_results": {"notes": ["ε∞ is 3.55 and ε₀ is 9.34, and 1/ε∞ − 1/ε₀, as a mean over directions, is 0.175. The longitudinal polar modes that screen most lie between 65 and 91 meV.", "Electrons, at Γ: the conductivity mass is 0.32, and α uses ⟨√m⟩² = 0.32. Summed over the polar modes, α is 1.30, and with a mean phonon of 80 meV the length √(ħ/2mω) is 12.3 Å. The polaron is bound by 105 meV, and its mass is 0.41.", "Holes, at X: the conductivity mass is 1.9, and α uses ⟨√m⟩² = 2.0. Summed over the polar modes, α is 3.27, and with a mean phonon of 80 meV the length √(ħ/2mω) is 4.9 Å. The polaron is bound by 272 meV, and its mass is 4.7. With the band's anisotropy, the coupling adds to the polaron's mass, to first order, as α = 4.12 would in a round band. By direction and band, the masses run from about 0.75 to 4.8 or more, so one mass stands for them only roughly. So heavy a carrier, with so short a length, may really be a small polaron, which this model doesn't describe.", "Each band within 0.12 eV of an edge is calculated out to 0.4 Å⁻¹ from it, and interpolated smoothly between the calculated directions. The conductivity mass is from the carriers' mean squared speed in those bands, by Boltzmann's weights. Their kT is set to two fifths of the phonons' energy, so that a parabolic band's current would be carried at that energy.", "For the coupling and the range of masses, a band is taken as a parabola in each direction, which understates α and the polaron's mass where it flattens further out. Where it doesn't reach the phonons' energy, the parabola is fitted where it comes nearest to that, and is rough. In the coupling, a split-off band counts by its Boltzmann factor at 300 K, or is left out if it's over 0.04 eV away and flat in some direction. A polaron's mass is the conductivity mass times the factor that Feynman's whole solution gives for the ellipsoid that best fits its band."]}, "run_times": {"this_property": ["r²SCAN DFPT Γ-point phonons, permittivity and Born charges with their ground state (28 atoms, 36 k-points, further k-points of its own for the field's response): 67 s on 16 vCPUs (AMD EPYC).", "r²SCAN single point with band energies, 2 runs (28 atoms, 36 k-points): 10 s (bands at 49 k-points) and 20 s (bands at 56 k-points) on 16 vCPUs (AMD EPYC).", "Together these used 26 vCPU-minutes."]}}